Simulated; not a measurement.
{"formula": "ZrSe5", "space_group": "Cmcm", "property": "surface energy and work function", "of": {"face": "(0 2 1)", "terminations": ["2 Se, with Se at 0.64 Å beneath it as cut", "Se, with Se at 1.00 Å and Se at 1.62 Å beneath it as cut"]}, "method": {"name": "r²SCAN+rVV10 on a slab", "program": "dft", "known_error": "In our r²SCAN tests, work functions were 0.2 eV too low on average and up to 0.7 (37 faces of 16 crystals), and five elements' mean surface energies within 21% of measurement; compounds' are untested."}, "notes": ["The surface stress is rough: in our test on one face of a metal, it went from 0.8 to 1.9 N/m with the mesh and the thickness.", "Layers, chains or molecules can stay where the learned potential left them, with forces under the limit, so the outer atoms' moves are unsure.", "The cut breaks 1.9 Zr–Se (2.77 Å) bonds per nm², besides 3.8 Se–Se (3.04 Å) contacts, for the two new faces together.", "The slab's two sides differ, so its energy and stress are their means, and any pair of numbers is in the order of the terminations.", "The slab is bare and stoichiometric. A learned potential (PET-OMat) chose its cut and starting positions, from which r²SCAN+rVV10 relaxed it, with its middle held. A reconstruction may have been missed, and no other thickness was tried."], "caution": "Some of these results are doubtful; see the notes after them.", "values": {"mean_surface_energy_J_per_m2": 0.3, "work_function_eV": null, "mean_tensile_surface_stress_averaged_over_directions_N_per_m": 0.3, "outer_atoms_move_out_from_slab_middle_A": [{"Se": {"least": -0.2, "greatest": -0.06}}, {"Se": -0.03}]}, "structure": {"cell": {"a": 3.705, "b": 13.807, "c": 12.355}, "sites": [["Zr", "4c", 0, 0.1762, 0.25], ["Se", "4c", 0, 0.8222, 0.25], ["Se", "8f", 0, 0.2825, 0.0601], ["Se", "8f", 0, 0.441, 0.6541]], "relaxed_in": "r²SCAN+rVV10", "starting_structure": "a calculated one, made by putting other elements into a structure from the Materials Project or the Crystallography Open Database and relaxing it with the learned potential PET-OMat", "slab": {"atoms": 24, "thickness_A": 12.1, "surface_cell": {"a": 3.7, "b": 14.27, "gamma": 82.5}}}, "ground_state": {"method": "r²SCAN+rVV10", "program": "dft", "energy_above_hull_meV_per_atom": 37, "magnetic_order": "none"}, "notes_on_the_results": {"notes": ["The crystal has next to no gap, but the slab has one of 0.35 eV, and its Fermi level is taken at the middle of that. So its levels are unreliable, and aren't given as values.", "Another cut of this face gives 0.3 J/m².", "Another cut of this face gives 0.34 J/m², as the mean of its two sides.", "The remaining notes are on the crystal's structure and ground state.", "The ground state's bands, in r²SCAN+rVV10, touch or overlap only slightly, and that functional can close a real gap."]}, "run_times": {"this_property": ["The learned potential PET-OMat, first guess at the structure, which DFT may not use (12 atoms): 8 s on 4 vCPUs (AMD EPYC).", "The learned potential PET-OMat, screening and relaxations of candidate slabs, 3 runs (at most 128 atoms): from 59 s (1 face) to 4.8 min (13 faces) on 16 vCPUs, summing to 9.1 min.", "r²SCAN+rVV10 relaxation in a fixed cell, 6 runs (cell with vacuum): from 24 s (24 atoms, 30 k-points, 5 steps) to 4.1 min (48 atoms, 20 k-points, 10 steps) on 16 vCPUs (AMD EPYC), summing to 14 min.", "r²SCAN+rVV10 single point, 10 runs: from 28 s (12 atoms, 750 k-points) to 3.9 min (48 atoms, 45 k-points, cell with vacuum) on 16 vCPUs (AMD EPYC), summing to 15 min.", "r²SCAN+rVV10 single point with band energies, 5 runs (cell with vacuum): from 39 s (24 atoms, 75 k-points, bands at 21 k-points) to 3.9 min (48 atoms, 45 k-points, bands at 14 k-points) on 16 vCPUs, summing to 11 min.", "Together these used 13 vCPU-hours.", "These runs were for 6 cuts of its faces together."]}}